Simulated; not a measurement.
{"formula": "Tl2Ac2NpS6", "space_group": "C2/m", "property": "effective masses", "method": {"name": "r²SCAN+rVV10 without spin–orbit coupling or phonons, as the bare bands' conductivity masses, averaged over each edge's carriers at 300 K", "program": "The DFT code and BoltzTraP2 26.3.1", "known_error": "We have no test on magnets or on bands as narrow as its electrons', whose masses depend strongly on the functional, and whose real carriers often hop as small polarons."}, "notes": ["A carrier's mass is the harmonic mean over directions.", "The distance to the next band is the least at one k-point, among the states within 0.1 eV of the edge.", "The masses are averaged over magnetic domains.", "The moments are held in their order, which a real crystal may have lost at 300 K. Another order, even of nearly the same energy, can halve or double a heavy mass.", "In reality an actinide's 5f bands are much changed by spin–orbit coupling and by correlation, which are left out, so the figures for any edge that is made of them are only a rough guide.", "The remaining notes are on the crystal's structure and ground state.", "A partly filled 5f shell has several states in r²SCAN, and a calculation can end in one that is up to 0.1 eV per atom above the lowest, with another gap and another ranking of the magnetic orders.", "The ground state's moments on neptunium are the spins alone, without the orbital moments that spin–orbit coupling brings. The real moments on neptunium, and their order, may be quite different, or they may vanish.", "r²SCAN puts the filled 5f levels of neptunium too high and the empty ones too low, so the real gap may be much wider than r²SCAN's.", "With spin–orbit coupling a gap in r²SCAN+rVV10 is usually too narrow, so it needn't be nearer the real one than the gap without.", "r²SCAN+rVV10 can choose the wrong magnetic order, or give one to a crystal that really has none."], "caution": "Some of these results are doubtful; see the notes after them.", "structure": {"cell": {"a": 7.494, "b": 12.82, "c": 7.643, "beta": 109.13}, "sites": [["Tl", "4g", 0, 0.1685, 0], ["Ac", "4h", 0, 0.3347, 0.5], ["Np", "2c", 0, 0, 0.5], ["S", "4i", 0.2301, 0, 0.2893], ["S", "8j", 0.2211, 0.1548, 0.7029]], "relaxed_in": "r²SCAN+rVV10", "starting_structure": "a calculated one from the Alexandria database"}, "values": {"electron_mass_mₑ": 9.8, "electron_masses_by_direction_mₑ": {"at 13° from the normal to the bc plane": 7.6, "along b": 7.8, "at 13° from c": 21}, "electron_density_of_states_mass_mₑ": 7.0, "effective_density_of_conduction_states_at_300_K_per_cm3": 4.6e+20, "distance_to_the_next_conduction_band_of_its_spin_eV": 0.0, "hole_mass_mₑ": 1.9, "hole_masses_by_direction_mₑ": {"at 12° from [10−1]": 0.93, "at 13° from [101]": 3.7, "along b": 3.9}, "hole_density_of_states_mass_mₑ": 3.8, "effective_density_of_valence_states_at_300_K_per_cm3": 1.9e+20, "distance_to_the_next_valence_band_of_its_spin_eV": 0.05}, "ground_state": {"method": "r²SCAN+rVV10", "program": "dft", "energy_above_hull_meV_per_atom": 122, "magnetic_order": "antiferromagnetic"}, "notes_on_the_results": {"notes": ["The gap of these bands, 1.37 eV, is well under HSE06's, 2.29, so their edges may be other states than the real ones, or have other shapes.", "The magnetic cell is twice as large as the crystal's primitive cell. That folds the bands, so the next band can be the same one, brought from another wavevector."]}, "run_times": {"this_property": ["r²SCAN+rVV10 single point with band energies, 6 runs (22 atoms, 60 k-points, spin-polarised): from 4.8 min (bands at 46 k-points) to 8.1 min (bands at 320 k-points) on 16 vCPUs (AMD EPYC), summing to 40 min.", "BoltzTraP2, band interpolation and Boltzmann transport (22 atoms, 16 bands, 566 irreducible k-points): 8 s on 4 vCPUs (AMD EPYC).", "Together these used 11 vCPU-hours."]}}